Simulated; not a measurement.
{"material": "amorphous Ni₄₀W₃₀B₂₀P₁₀", "nominal_atomic_percent": {"B": 20.0, "Ni": 40.0, "P": 10.0, "W": 30.0}, "how_its_cells_were_made": "The learned potential PET-MAD-S 1.6 cooled 6 melts of about 100 atoms (starting temperature 4000 to 4400 K) at 110 to 120 K/ps, with its pressure corrected to DFT's, to 45% of their starting temperature, and then to 300 K in a few ps. VASP, in r²SCAN at one k-point, without spin, then relaxed each glass's atoms and volume at 0 K. So fast a quench leaves more disorder than a real glass has, and the composition may really crystallise or unmix.", "cell": "Number 5 of 6. One cell's values scatter about the glass's.", "atoms_in_the_cell": {"B": 20, "Ni": 40, "P": 10, "W": 30}, "structure": {"method": "A learned potential's quench, relaxed in r²SCAN by VASP.", "cubic_cell_side_angstrom": 10.436, "positions_angstrom": {"B": [[8.66, 6.25, 5.54], [6.28, 4.1, 5.56], [0.98, 7.74, 6.36], [10.21, 0.3, 5.72], [5.6, 10.12, 0.54], [0.4, 3.16, 9.57], [3.02, 4.68, 0.53], [1.17, 5.53, 3.74], [9.55, 8.35, 7.91], [3.25, 2.58, 2.57], [5.16, 3.27, 9.51], [3.6, 9.57, 5.46], [3.95, 7.78, 2.47], [3.32, 6.36, 3.37], [10.21, 6.27, 0.92], [0.47, 1.25, 7.16], [9.57, 4.38, 8.88], [2.92, 0.54, 4.68], [8.27, 6.8, 7.26], [6.93, 1.21, 3.16]], "Ni": [[1.81, 7.61, 2.82], [2.4, 9.64, 9.01], [7.53, 8.6, 8.0], [1.33, 5.32, 1.69], [8.25, 10.39, 2.19], [1.28, 1.76, 5.31], [9.44, 7.94, 1.63], [3.28, 4.5, 2.65], [4.45, 3.23, 0.93], [0.96, 7.67, 8.43], [6.51, 6.46, 8.32], [8.92, 0.07, 7.44], [1.06, 7.77, 0.37], [5.29, 2.34, 6.07], [3.22, 6.6, 1.02], [3.45, 9.43, 3.45], [9.75, 5.71, 2.83], [1.76, 4.35, 5.4], [7.84, 6.11, 1.38], [1.17, 1.39, 8.96], [3.45, 2.41, 4.49], [10.12, 0.91, 3.7], [2.06, 0.95, 2.87], [10.39, 7.02, 4.65], [9.06, 8.43, 5.99], [0.63, 9.66, 2.02], [9.45, 2.09, 6.13], [4.6, 5.35, 9.91], [0.72, 9.7, 7.23], [7.2, 0.14, 9.4], [5.7, 9.01, 2.42], [6.35, 2.17, 8.37], [2.85, 8.37, 6.85], [5.17, 9.07, 6.77], [8.49, 2.56, 2.71], [6.65, 6.25, 5.9], [7.47, 2.63, 4.88], [0.59, 3.38, 7.55], [8.06, 0.2, 4.78], [2.26, 6.74, 5.04]], "P": [[7.46, 1.5, 6.68], [5.21, 0.37, 7.95], [7.21, 4.05, 1.67], [3.24, 3.27, 6.54], [9.62, 9.06, 3.57], [6.95, 8.96, 5.61], [6.24, 6.65, 0.01], [4.73, 6.89, 6.98], [1.58, 0.27, 0.37], [2.9, 7.49, 9.47]], "W": [[4.36, 5.06, 5.04], [5.41, 6.03, 2.36], [4.67, 0.94, 2.25], [3.37, 9.29, 0.98], [1.85, 2.78, 0.84], [5.6, 3.25, 3.3], [3.0, 0.75, 6.99], [10.33, 5.86, 7.06], [9.01, 6.67, 9.46], [7.65, 7.69, 3.68], [7.23, 4.31, 9.67], [9.77, 4.21, 4.98], [4.14, 1.11, 9.86], [4.91, 7.66, 4.53], [1.3, 9.39, 4.75], [7.55, 5.07, 3.89], [1.18, 5.34, 9.6], [2.64, 5.7, 7.42], [9.64, 9.53, 9.86], [5.43, 0.32, 4.67], [0.72, 3.24, 3.09], [7.37, 8.66, 0.48], [6.78, 1.87, 0.69], [5.22, 4.47, 7.56], [9.59, 4.09, 0.79], [4.99, 8.7, 9.32], [8.04, 4.27, 7.06], [3.0, 3.37, 8.93], [8.9, 2.14, 8.95], [9.87, 1.43, 0.83]]}}, "density": {"method": "The volume that VASP's r²SCAN gave after the learned potential's quench.", "known_error": "Against 31 measured amorphous metals it was 3% high on average, and its root-mean-square error in a change was 9%.", "g_per_cm3": 12.3}, "resistivity": {"method": "Calculated by the Kubo–Greenwood formula, in r²SCAN without spin, by our plane-wave PAW DFT code, at 500 eV on a shifted 3×3×3 mesh. The formula's delta function is broadened to a half-width of 0.1 eV at 1/e of its height. The conductivity is averaged over the axes. The structure is VASP's relaxed one, with no thermal motion, so the temperature enters only by the Fermi function. Spin–orbit coupling, localisation beyond the cell, and a real sample's impurities, voids and surfaces are left out.", "known_error": "It narrowly missed our bar on 93 measured amorphous metals with under 40% of Mn, Fe and Co. It was about 10% low on average, and the root-mean-square error of the logarithm was 26% (32% among films), against 53% for one constant. By a split made afterwards, the 71 that are based on transition metals give 21% against 28%, with 83% of clearly different pairs in the right order, where our bar is 85%. All ten that measure over 300 µΩ cm came out at 0.4 to 0.7 of that. Only one of the 93 held nitrogen, and none was a boride or phosphide of an early transition metal.", "cautions": ["Some of these results are doubtful; see the notes after them."], "at_300_k_microohm_cm": 185.0, "at_other_broadenings_microohm_cm": {"0.05 eV": 196.0, "0.2 eV": 176.0, "0.4 eV": 171.0}, "notes_on_the_results": {"cautions": ["In this cell, the program found no broadening at which the conductivity is level at 300 K.", "Among the checked alloys that were calculated at 100 to 200 µΩ cm, one constant did as well as this method (22%), so a small difference from another such alloy may not be real."]}}, "density_of_states": {"method": "Our sums over the same levels, in r²SCAN without spin, by our plane-wave PAW DFT code, each broadened by exp(−x²/s²) with s = 0.15 eV, and counting both spins.", "known_error": "It wasn't checked against measurements. A measured Sommerfeld coefficient is larger than the bare one, by the electrons' coupling to vibrations and spins.", "at_the_fermi_level_per_ev_and_atom": 0.55}, "run_times": ["r²SCAN ground state and Kubo–Greenwood sums in our DFT code (100 atoms): 224 s on 16 vCPUs (AMD EPYC)."]}